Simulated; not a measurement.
{"formula": "CaCu2In4", "space_group": "Pnma", "property": "Bader charges", "method": {"name": "r²SCAN, with Bader's analysis of the density", "program": "our DFT code", "known_error": "In our tests on over 100 crystals, our DFT code's and VASP's mean charges of an element differed by 0.01 e in the median, and by about 0.3 e at most, in perchlorates, where our DFT code's match a calculation with all the electrons."}, "notes": ["Sites are numbered by element in the order of the structure's list, and are given only where an element's atoms differ by 0.05 e or more.", "A Bader charge is not an oxidation state: in a salt it's usually smaller, and in an alloy it also counts how the atoms share the space.", "Our own script averages the atoms' charges, and gives any maximum of the density on a bond between two like atoms of a non-metal or metalloid to those atoms.", "Electrons between the atoms, as in an electride, count as an atom's unless the density has a maximum there."], "values": {"mean_charges_e": {"Ca": 1.35, "Cu": -0.53, "In": -0.07}, "charges_of_unlike_sites_e": {"In1": 0.2, "In2": -0.19, "In3": -0.12, "In4": -0.18}, "mean_basin_volumes_Å3": {"Ca": 14.2, "Cu": 18.0, "In": 24.2}}, "structure": {"cell": {"a": 17.86, "b": 4.436, "c": 7.425}, "sites": [["Ca", "4c", 0.1445, 0.25, 0.049], ["Cu", "4c", 0.2179, 0.25, 0.5522], ["Cu", "4c", 0.4595, 0.25, 0.7506], ["In", "4c", 0.0649, 0.25, 0.4858], ["In", "4c", 0.309, 0.25, 0.2529], ["In", "4c", 0.3142, 0.25, 0.8506], ["In", "4c", 0.4677, 0.25, 0.3699]], "relaxed_in": "r²SCAN", "starting_structure": "a calculated one from the Alexandria database"}, "ground_state": {"method": "r²SCAN", "program": "our DFT code", "energy_above_hull_meV_per_atom": 31, "magnetic_order": "none"}, "run_times": {"this_property": ["Our DFT code, r²SCAN single point with Bader charges (28 atoms, 160 k-points): 60 s on 16 vCPUs (Intel Xeon)."]}}